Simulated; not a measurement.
{"title": "an adsorbed RuF₄ taking F from the terrace, and leaving as RuF₅, on Ru(0001) with 4 F on the cell's terrace", "sort": "a metal adatom's uptake of a ligand, and its desorption", "process": "chemical etching, by neutral molecules or atoms in a vacuum, with no ions, light or solvent", "equation": "*RuF₄ + *F → RuF₅(g)", "notation": "A star marks an atom or group that is bound to the metal, and (g) one molecule in the gas. The adatom is written with every ligand that touches it, whether or not that also touches the terrace.", "surface": "Ru(0001), with one Ru adatom as *RuF₄, and 4 further F on the terrace in each cell (4.0 per nm²). A learned potential relaxed 240 arrangements, and DFT 3 of the lowest that have just those ligands on the adatom, a further F near it and a whole terrace. The lowest that kept those ligands and the terrace in DFT began the search for paths. But the energies count from a form that r²SCAN+rVV10 puts about 0.15 eV lower. It came from a later check, which compared the minima that DFT had already met with any new ones that a learned potential proposed and DFT relaxed, with the further F at any distance. Another may be lower still.", "series": [{"series": "A metal's adatom takes a ligand from the terrace and desorbs (the element that it takes: F; the atoms of that element that it already has: 4; its other ligands, which are O atoms: 0; the atoms of that element on the cell's terrace: 4)", "what_changes": "the metal and its face", "here": "Ru on Ru(0001)"}, {"series": "A metal's adatom takes a ligand from the terrace and desorbs (the metal and its face: Ru on Ru(0001); the element that it takes: F; its other ligands, which are O atoms: 0; the atoms of that element on the cell's terrace: 4)", "what_changes": "the atoms of that element that it already has", "here": 4}, {"series": "A metal's adatom takes a ligand from the terrace and desorbs (the metal and its face: Ru on Ru(0001); the element that it takes: F; the atoms of that element that it already has: 4; its other ligands, which are O atoms: 0)", "what_changes": "the atoms of that element on the cell's terrace", "here": 4}], "method": {"slab": "The slab was cut from the bulk crystal, with 4 atomic layers. The lowest 2 are held at the bulk's places. For this record DFT relaxed all but the 32 held atoms of the slab's 73 (Ru₆₅F₈), in a periodic cell of 10.79 by 10.79 Å at 120° (1.01 nm²) that is 22.5 Å high.", "dft": "Plane-wave PAW DFT, with a cutoff of 570 eV (around which the plane waves fade out), a 3×3 mesh of k-points shifted from Γ by 0.5 and 0.5 of a step, Gaussian smearing of 0.2 eV and a dipole correction. Each gas is one molecule in a box, at the same cutoff. Structures were converged on r²SCAN+rVV10's own forces, to 0.03 eV/Å unless a doubt says otherwise, by our optimiser, in which a learned potential only chooses the next point. Each energy is then a single point with a search for lower electronic states, magnetic ones included. The values in rev-vdW-DF2 and RPBE are such single points on r²SCAN+rVV10's structures, and not those methods' own minima or saddles. RPBE has no dispersion term, so can put a state that dispersion binds, as it does a large adsorbed molecule, far too high.", "search": "Paths were searched with the potential PET-MAD (PET-MAD-S 1.6, learned from r²SCAN without spin), with D3(BJ) added. From 4 choices of reacting atoms it relaxed 384 poses with the bonds half made, tried to climb from 14 of them to saddles, and drove the bonds from 40 other starts, and found 35 paths, repeats included. The choices were of these sorts: with F pulled along the terrace; with F pulled off the terrace. 4 of the lowest paths were then tried in DFT. The record gives the lowest, preferring those without side reactions. Each saddle has a negative curvature in DFT, and was followed down on both sides. A lower path, or another reaction altogether, may exist. Beside those counts, a second search from 49 new starts, with another learned potential, offered DFT one further path. The path that is given came from it. A further search with the first potential set a terrace's F down all around the group, and pulled it in from 5 places where it came to rest. That gave no path, or none that looked clearly better, for DFT to follow. The path leaves out a move of over 1 Å on the terrace. So a learned potential tried 269 hops, turns and uptakes, in search of a whole route, with any minima that the terrace's symmetry or an exchange of like atoms relates taken as one. DFT sized 1 route, by a few steps of relaxation at new minima, and across the proposed modes of new saddles.", "zero_point_terms": "They are harmonic, from the vibrations of 9 atoms at and around the reacting bonds, with all the others held.", "warnings": "The optimiser's points go through the program's interface for dynamics, which can warn of a trajectory's energy whenever the search jumps to an unrelated structure. A real change of electronic state at a given structure shows against its single point, and is then listed as a doubt."}, "known_errors": ["This sort of step hasn't been checked against measurements. In a related check of 14 measured bonds of H, O, Cl and I atoms to metals, r²SCAN+rVV10 overbound by a mean 12% (28% in the four with a halogen), where RPBE erred by 5%.", "In 25 such steps whose site and path were searched again, from other seeds and harder, the barrier moved by a mean 0.09 eV (16%). It fell by 0.1 to 0.2 eV in four, and rose by 0.1 to 0.5 eV in six. ", "Energies are electronic ones, extrapolated to no smearing, with no zero-point, thermal or entropy terms and no spin–orbit coupling. They hold for this slab and coverage, and the slab's size wasn't varied for this case.", "The adatom stands for one that a step edge, an ion or earlier etching has supplied, and the cost of making it isn't included. Real metals often etch through a thicker reacted layer, or as dimers and trimers, which weren't calculated."], "doubts": ["The leaving molecule has an open shell, for which semilocal DFT without spin–orbit coupling is less sure. That bears only on the energies to the gas.", "Some of these results are doubtful; see the notes after them."], "reacting_bonds": {"mechanism_searched": "The adatom binds one more F, which may also stay bound to the terrace. The path ends at the adsorbed RuF₅, if that has a minimum, and the desorption is then given only as an energy.", "bonds_to_form": ["Ru65–F71"], "bonds_free_to_break_or_stay": ["Ru55–F71", "Ru60–F71", "Ru56–F71"]}, "outcome": "One saddle was found on the path. The step's largest rise is from the surface before the step to the products apart. The barrier counts from before a move of 2.6 Å to the path's start, whose own saddle wasn't located. At the path's end the new ligand is on 1 terrace atom.", "values": [{"quantity": "barrier", "definition": "The energy of the saddle less that of the surface before the step. The path itself starts 0.06 eV above the latter, and no saddle between those two was converged.", "eV": {"r²SCAN+rVV10": 0.74, "rev-vdW-DF2": 0.68, "RPBE": 0.52}, "agreement": "The slab's 2 methods with dispersion span 0.06 eV, or 8% of r²SCAN+rVV10's value.", "zero_point_term_to_add_eV": {"r²SCAN+rVV10": 0.01}}, {"quantity": "reverse barrier", "definition": "The energy of the saddle less that of the path's end.", "eV": {"r²SCAN+rVV10": 0.23, "rev-vdW-DF2": 0.21, "RPBE": 0.14}, "agreement": "The slab's 2 methods with dispersion span 0.02 eV, or 9% of r²SCAN+rVV10's value.", "zero_point_term_to_add_eV": {"r²SCAN+rVV10": -0.03}}, {"quantity": "largest rise", "definition": "Each method's own largest rise from one state to a later one, between the reactants and the products, among the states that it calculated. In r²SCAN+rVV10 it's from the surface before the step to the products apart.", "eV": {"r²SCAN+rVV10": 5.22, "rev-vdW-DF2": 4.7, "RPBE": 2.86}, "agreement": "The slab's 2 methods with dispersion span 0.52 eV, or 10% of r²SCAN+rVV10's value.", "zero_point_term_to_add_eV": {"r²SCAN+rVV10": 0.02}}, {"quantity": "reaction energy", "definition": "The energy of the products apart less that of the surface before the step. It's negative where the step releases energy. The surface after is the lowest of 3 relaxed forms.", "eV": {"r²SCAN+rVV10": 5.22, "rev-vdW-DF2": 4.7, "RPBE": 2.86}, "agreement": "The slab's 2 methods with dispersion agree on the sign, and span 0.52 eV, or 10% of r²SCAN+rVV10's value. RPBE, without dispersion, has the same sign as r²SCAN+rVV10.", "zero_point_term_to_add_eV": {"r²SCAN+rVV10": 0.02}}, {"quantity": "reaction energy before anything leaves", "definition": "The energy of the path's end less that of the surface before the step. The path's end may not be the adsorbed product's lowest form.", "eV": {"r²SCAN+rVV10": 0.52, "rev-vdW-DF2": 0.47, "RPBE": 0.38}, "agreement": "The slab's 2 methods with dispersion agree on the sign, and span 0.05 eV, or 10% of r²SCAN+rVV10's value. RPBE, without dispersion, has the same sign as r²SCAN+rVV10.", "zero_point_term_to_add_eV": {"r²SCAN+rVV10": 0.03}}, {"quantity": "desorption energy of what leaves", "definition": "The energy of the products apart less that of the path's end. It includes the surface's relaxation afterwards, and no barrier to it was searched for. The path's end may not be the adsorbed product's lowest form.", "eV": {"r²SCAN+rVV10": 4.7, "rev-vdW-DF2": 4.23, "RPBE": 2.48}, "agreement": "The slab's 2 methods with dispersion agree on the sign, and span 0.47 eV, or 10% of r²SCAN+rVV10's value. RPBE, without dispersion, has the same sign as r²SCAN+rVV10.", "zero_point_term_to_add_eV": {"r²SCAN+rVV10": -0.01}}, {"quantity": "reaction energy to the lowest adsorbed product found", "definition": "The energy of the lowest adsorbed product of a separate search, to which no path was calculated, less that of the surface before the step. In it the adatom is on 3 terrace atoms, and has F at 1.87 Å (clear of the terrace), F at 1.98 Å (on 1 terrace atom), F at 2.01 Å (on 1 terrace atom), F at 2.01 Å (on 1 terrace atom) and F at 2.06 Å (on 1 terrace atom).", "eV": {"r²SCAN+rVV10": 0.43, "rev-vdW-DF2": 0.4, "RPBE": 0.28}, "agreement": "The slab's 2 methods with dispersion agree on the sign, and span 0.03 eV, or 7% of r²SCAN+rVV10's value. RPBE, without dispersion, has the same sign as r²SCAN+rVV10."}, {"quantity": "desorption energy from the lowest adsorbed product found", "definition": "The energy of the products apart less that of this adsorbed product. No barrier to it was searched for.", "eV": {"r²SCAN+rVV10": 4.79, "rev-vdW-DF2": 4.3, "RPBE": 2.58}, "agreement": "The slab's 2 methods with dispersion agree on the sign, and span 0.49 eV, or 10% of r²SCAN+rVV10's value. RPBE, without dispersion, has the same sign as r²SCAN+rVV10."}], "rate_constants": {"about": "log₁₀ of rates in s⁻¹ over one saddle at one site, by harmonic transition-state theory. Each takes its method's energies, and r²SCAN+rVV10's quantum vibrations of the atoms that the zero-point terms cover, with those under 50 cm⁻¹ raised to that. The spread is that of the methods with dispersion. It isn't the whole error, since tunnelling, other paths, anharmonic motion and the other atoms' entropy are left out. None is given where a barrier is too low for the theory, or from a molecule that the method binds by under 3kT. They haven't been checked against measurements, and aren't rates of growth or etching.", "tables": [{"of": "From the surface before the step over the saddle. The products lie above this saddle, so the whole step can be far slower.", "rates": [{"celsius": 25, "log10_per_second": {"r²SCAN+rVV10": 0.0, "rev-vdW-DF2": 1.1, "RPBE": 3.8}, "spread_in_decades": 1.1}, {"celsius": 250, "log10_per_second": {"r²SCAN+rVV10": 5.5, "rev-vdW-DF2": 6.1, "RPBE": 7.7}, "spread_in_decades": 0.6}, {"celsius": 600, "log10_per_second": {"r²SCAN+rVV10": 8.4, "rev-vdW-DF2": 8.8, "RPBE": 9.7}, "spread_in_decades": 0.4}]}, {"of": "Backwards from the path's end over the saddle.", "rates": [{"celsius": 25, "log10_per_second": {"r²SCAN+rVV10": 9.4, "rev-vdW-DF2": 9.7, "RPBE": 10.8}, "spread_in_decades": 0.3}, {"celsius": 250, "log10_per_second": {"r²SCAN+rVV10": 11.0, "rev-vdW-DF2": 11.2, "RPBE": 11.8}, "spread_in_decades": 0.2}, {"celsius": 600, "log10_per_second": {"r²SCAN+rVV10": 11.9, "rev-vdW-DF2": 12.0, "RPBE": null}, "spread_in_decades": 0.1}]}]}, "notes": ["In the surface after the step the other adsorbed F atoms are in the lowest arrangement that was relaxed for this record, so the energies to the gas include their rearranging.", "In rev-vdW-DF2 the atoms' moments differ much from r²SCAN+rVV10's in the surface before the step.", "In RPBE the atoms' moments differ much from r²SCAN+rVV10's in the surface before the step."], "states": {"about": "All of these are r²SCAN+rVV10's, unless a key names another method. An atom's number is its place in the cell, and a bonded neighbour is any atom within about 1.3 times the sum of the covalent radii, which at a saddle can be a mere contact. Energies count from the surface before the step, with any arriving gas far away. An imaginary wavenumber is from DFT's curvature along a direction that the optimiser's model gave, so its size is a lower limit. Atoms' moments are Hirshfeld's. Where a molecule has no bound empty level, its LUMO is a state of its box. A d band's centre is taken from 10 eV below the Fermi level to 5 eV above. The dipole is the whole cell's, and is positive where its positive end is on top.", "in_order": [{"state": "the surface before the step", "is": "a minimum", "energy_eV": 0.0, "lengths_Å": {"Ru65–F71": 4.19, "Ru55–F71": 2.24, "Ru60–F71": 4.33, "Ru56–F71": 3.46}, "bonded_neighbours_Å": {"Ru55": "F71 2.24, 9 Ru at 2.53 to 2.75", "Ru56": "F70 2.14, 9 Ru at 2.55 to 2.74", "Ru60": "F66 2.16, 9 Ru at 2.58 to 2.75", "Ru65": "F68 2.04, F66 2.04, F67 2.04, F69 2.05, Ru59 2.23", "F71": "Ru51 2.17, Ru55 2.24, Ru50 2.34"}, "bader_charges_e": {"Ru55": 0.24, "Ru56": 0.22, "Ru60": 0.23, "Ru65": 1.24, "F71": -0.65}, "moments_muB": {"cell": 1.08, "Ru55": 0.0, "Ru56": 0.01, "Ru60": -0.01, "Ru65": 0.72, "F71": 0.0}, "work_function_eV": 5.94, "d_band_centres_from_the_fermi_level_eV": {"Ru55": -1.79, "Ru56": -1.77, "Ru60": -1.71, "Ru65": -1.2}, "dipole_e_Å": -0.47}, {"state": "the path's start", "is": "a minimum", "energy_eV": 0.06, "lengths_Å": {"Ru65–F71": 3.86, "Ru55–F71": 2.19, "Ru60–F71": 2.2, "Ru56–F71": 2.32}, "other_bonds_since_the_reactants": "Ru63–F68 and Ru64–F73 formed, and Ru50–F71, Ru51–F71, Ru60–F66 and Ru64–F68 parted"}, {"state": "the saddle", "is": "a saddle", "energy_eV": 0.74, "lengths_Å": {"Ru65–F71": 2.59, "Ru55–F71": 2.14, "Ru60–F71": 2.36, "Ru56–F71": 3.34}, "angles_deg": {"Ru55–F71–Ru65": 101, "Ru60–F71–Ru65": 112, "Ru56–F71–Ru65": 153}, "imaginary_wavenumber_per_cm": 133, "bonded_neighbours_Å": {"Ru55": "F71 2.14, 9 Ru at 2.56 to 2.75", "Ru56": "F70 2.24, 9 Ru at 2.54 to 2.72", "Ru60": "F71 2.36, 9 Ru at 2.57 to 2.79", "Ru65": "F66 1.86, F67 1.95, F69 2.00, F68 2.08, Ru59 2.39, Ru58 2.78, Ru54 2.89", "F71": "Ru55 2.14, Ru60 2.36"}, "bader_charges_e": {"Ru55": 0.23, "Ru56": 0.17, "Ru60": 0.14, "Ru65": 1.43, "F71": -0.66}, "work_function_eV": 6.55, "dipole_e_Å": -0.82, "other_bonds_since_the_reactants": "Ru58–Ru65, Ru63–F68 and Ru64–F73 formed, and Ru50–F71, Ru51–F71, Ru60–F66 and Ru64–F68 parted"}, {"state": "the path's end", "is": "a minimum", "energy_eV": 0.52, "lengths_Å": {"Ru65–F71": 2.11, "Ru55–F71": 2.18, "Ru60–F71": 3.05, "Ru56–F71": 3.89}, "bonded_neighbours_Å": {"Ru55": "F71 2.18, 9 Ru at 2.58 to 2.75", "Ru56": "F70 2.24, 9 Ru at 2.56 to 2.73", "Ru60": "9 Ru at 2.53 to 2.73", "Ru65": "F66 1.87, F67 1.98, F69 1.98, F71 2.11, F68 2.11, Ru59 2.47, Ru58 2.66, Ru54 2.68", "F71": "Ru65 2.11, Ru55 2.18"}, "bader_charges_e": {"Ru55": 0.2, "Ru56": 0.16, "Ru60": 0.04, "Ru65": 1.46, "F71": -0.65}, "work_function_eV": 6.7, "dipole_e_Å": -0.9, "other_bonds_since_the_reactants": "Ru54–Ru65, Ru58–Ru65, Ru63–F68 and Ru64–F73 formed, and Ru50–F71, Ru51–F71, Ru60–F66 and Ru64–F68 parted"}, {"state": "the surface after the step", "is": "a minimum", "bonded_neighbours_Å": {"Ru55": "F73 2.21, 9 Ru at 2.56 to 2.75", "Ru56": "F72 2.21, 9 Ru at 2.56 to 2.75", "Ru60": "F70 2.22, 9 Ru at 2.56 to 2.75"}, "bader_charges_e": {"Ru55": 0.16, "Ru56": 0.16, "Ru60": 0.16}, "work_function_eV": 5.48, "dipole_e_Å": -0.19}, {"state": "the leaving gas", "is": "a molecule of RuF₅", "lengths_Å": {"Ru65–F71": 1.84}, "bonded_neighbours_Å": {"Ru65": "F68 1.80, F71 1.84, F67 1.84, F66 1.84, F69 1.84", "F71": "Ru65 1.84"}, "bader_charges_e": {"Ru65": 2.45, "F71": -0.51}, "moments_muB": {"molecule": 3.0, "Ru65": 2.02, "F66": 0.2, "F67": 0.2, "F69": 0.2}, "homo_lumo_gap_eV": {"r²SCAN+rVV10": 2.1}}]}, "structures": {"about": "Positions in Å of the reacting groups and the atoms that hold them, with the vacuum along +z. The minima and saddles are r²SCAN+rVV10's. The slab is periodic in its plane, so two bonded atoms may be printed a cell apart.", "the path's start": "Ru54 2.69 3.14 12.35; Ru55 1.34 5.48 12.29; Ru56 0.00 7.77 12.28; Ru58 5.41 3.09 12.29; Ru59 4.06 5.45 12.28; Ru60 2.67 7.74 12.30; Ru63 6.75 5.46 12.33; Ru65 4.52 4.75 14.59; F66 3.76 6.27 15.31; F67 5.46 3.02 14.36; F68 6.34 5.55 14.45; F69 2.87 3.63 14.47; F71 1.42 6.95 13.93", "the saddle": "Ru54 2.66 3.11 12.37; Ru55 1.34 5.48 12.32; Ru56 -0.02 7.81 12.29; Ru58 5.44 3.07 12.32; Ru59 4.06 5.52 12.23; Ru60 2.70 7.71 12.32; Ru63 6.72 5.45 12.33; Ru65 4.21 4.49 14.38; F66 4.05 5.18 16.10; F67 5.40 2.93 14.40; F68 6.06 5.44 14.33; F69 2.57 3.35 14.45; F71 2.29 6.21 14.09", "the path's end": "Ru54 2.64 3.07 12.36; Ru55 1.37 5.46 12.35; Ru56 -0.01 7.81 12.29; Ru58 5.45 3.07 12.34; Ru59 4.04 5.57 12.25; Ru60 2.71 7.77 12.29; Ru63 6.71 5.45 12.34; Ru65 4.08 4.22 14.31; F66 4.11 4.52 16.15; F67 5.51 2.85 14.40; F68 5.82 5.40 14.28; F69 2.60 2.90 14.43; F71 2.40 5.49 14.28"}, "notes_on_the_results": {"doubts": ["The program warned of the electronic state or energy of the saddle (unconfirmed state)."]}, "run_times": ["search for an adatom's site with the learned potential PET-MAD and D3(BJ), 2 runs (73 atoms): 566 to 671 s each on 16 vCPUs (AMD EPYC).", "r²SCAN+rVV10 relaxation, with the learned potential PET-MAD choosing the steps, 11 runs (67 to 73 atoms): 142 to 2,304 s each on 16 vCPUs (AMD EPYC, AMD EPYC 9755, Intel Xeon, Intel Xeon 6975P-C).", "r²SCAN+rVV10 single point, with a search for lower electronic states, 14 runs (67 to 73 atoms): 588 to 2,727 s each on 16 vCPUs (AMD EPYC, AMD EPYC 9755, Intel Xeon).", "r²SCAN+rVV10 relaxations of a molecule in the DFT code, from several shapes and spins (6 atoms): 813 s on 8 vCPUs (AMD EPYC).", "starts for a second search with the learned potential PET-MAD and D3(BJ), 2 runs (73 atoms): 271 to 587 s each on 8 vCPUs (AMD EPYC, Intel Xeon).", "searches for saddles and their ends with a learned potential, and not DFT, 7 runs (73 atoms): 67 to 149 s each on one shared H100.", "single points on a second search's paths with the learned potential PET-MAD and D3(BJ), 2 runs (73 atoms): 80 to 158 s each on 4 vCPUs (AMD EPYC, Intel Xeon).", "search for the step's paths with the learned potential PET-MAD and D3(BJ), 2 runs (73 atoms): 2,886 to 2,966 s each on 16 vCPUs (AMD EPYC).", "r²SCAN+rVV10 search for saddles and their ends in the DFT code, with the learned potential PET-MAD choosing the steps (73 atoms): 11,632 s on 16 vCPUs (AMD EPYC).", "relaxations with the learned potential PET-MAD and D3(BJ) (67 atoms): 352 s on 8 vCPUs (AMD EPYC).", "r²SCAN+rVV10 relaxation of a molecule in the DFT code, with the learned potential PET-MAD choosing the steps, 2 runs (6 atoms): 88 to 288 s each on 8 vCPUs (AMD EPYC, Intel Xeon).", "r²SCAN+rVV10 single point of a molecule in the DFT code, with a search for lower electronic states, 2 runs (6 atoms): 27 to 28 s each on 8 vCPUs (AMD EPYC).", "rev-vdW-DF2 single point of a molecule in the DFT code, with a search for lower electronic states (6 atoms): 24 s on 8 vCPUs (AMD EPYC).", "RPBE single point of a molecule in the DFT code, with a search for lower electronic states (6 atoms): 14 s on 8 vCPUs (AMD EPYC).", "rev-vdW-DF2 single point, with a search for lower electronic states, 2 runs (73 atoms): 590 to 597 s each on 16 vCPUs (AMD EPYC 9755).", "RPBE single point, with a search for lower electronic states, 2 runs (73 atoms): 586 to 676 s each on 16 vCPUs (AMD EPYC 9755).", "rev-vdW-DF2 single points on 3 structures in the DFT code, with a search for lower electronic states (73 atoms): 1,766 s on 16 vCPUs (Intel Xeon 6975P-C).", "RPBE single points on 3 structures in the DFT code, with a search for lower electronic states (73 atoms): 2,723 s on 16 vCPUs (Intel Xeon Platinum 8488C).", "r²SCAN+rVV10 force constants by finite differences in the DFT code, 4 runs (67 to 73 atoms): 441 to 6,771 s each on 16 vCPUs (AMD EPYC, AMD EPYC 9755, Intel Xeon).", "r²SCAN+rVV10 force constants by finite differences in the DFT code (6 atoms): 290 s on 8 vCPUs (AMD EPYC).", "search for paths from an adatom's other sides with the learned potential PET-MAD and D3(BJ) (73 atoms): 2,014 s on 16 vCPUs (AMD EPYC).", "relaxations with a learned potential, and not DFT (73 atoms): 1 s on one shared H100.", "r²SCAN+rVV10 rough relaxation of a proposed saddle across its mode in the DFT code, with the learned potential PET-MAD choosing the steps, 3 runs (73 atoms): 1,252 to 1,507 s each on 16 vCPUs (AMD EPYC 9755).", "r²SCAN+rVV10 rough relaxation of a proposed minimum in the DFT code, with the learned potential PET-MAD choosing the steps, 2 runs (73 atoms): 1,408 to 1,490 s each on 16 vCPUs (AMD EPYC 9755)."]}